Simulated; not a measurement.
{"conductor": "Au (fcc)", "boundary": "Σ21 (4-21)[11-2] symmetric tilt boundary", "disorientation_deg": 44.4, "series": ["The resistance of grain boundaries in Au (fcc): symmetric tilt about [11-2]", "The resistance of the Σ21 (4-21)[11-2] symmetric tilt boundary in cubic conductors"], "method": "Landauer transmission at zero bias between two semi-infinite perfect crystals, from plane-wave PAW DFT in our DFT code, in r²SCAN, PBEsol, LAK (the meta-GGA of Lebeda, Aschebrock and Kümmel) and PBEsol+SOC (with spin–orbit coupling), all on one structure. The junction's potential comes from a slab of 108 atoms, with about 15 Å or more of each crystal, k-points that span 38 Å or more, a Gaussian smearing of 0.1 eV and no search for lower electronic states. Each crystal's potential comes from a bulk run of its own. The plane waves fade out smoothly around 420 eV in r²SCAN, 330 eV in PBEsol, 570 eV in LAK and 330 eV in PBEsol+SOC. The conductance per area, G, is averaged over the electrons' energies at 300 K, with the atoms at rest, and is summed over 1,857 inequivalent k-points in r²SCAN, which the program refined. With G₁ and G₂ the perfect crystals' ballistic conductances, the specific resistance is 1/G − (1/G₁ + 1/G₂)/2, a formula that takes the arriving electrons' directions to be randomised. 1 fΩ m² is 10⁻¹⁵ Ω m². In r²SCAN, PBEsol, LAK and PBEsol+SOC we left out the program's second self-consistent run, at 300 K and on refined k-points.", "structure_found_by": "The clean boundary is flat, ordered and at 0 K. 1,339 trials on interatomic potentials, ranked by the learned potential PET-MAD, proposed its forms. r²SCAN relaxed the best in a periodic bicrystal, whose boundaries are about 12 Å apart, and this is the lowest that ended soundly, or the simplest that ties with it. It was then set between two perfect crystals at r²SCAN's lattice, which were held at the offset of that bicrystal's grains, and r²SCAN relaxed the 19 Å between them again, in a slab with about 7 Å or more of each.", "tests": "On 15 ordered grain boundaries in 11 conductors, 25 Å of each crystal in the slab changed the resistance by at most 0.5%. Relaxing a region about 10 Å thicker around each of those boundaries changed its resistance by at most 2%. As a second code, SIESTA with TBtrans repeated 200 of our smaller ordered boundaries in PBEsol, on the same structures and by the same formula. Of those, 95 had a guest, and 183 were drawn at random. It gave no result on 2 more. Our DFT code's whole resistance differed from SIESTA's by a median 1.3%, and by at most 20%.", "lab_check": "This method missed its lab check. As a share of what measured polycrystals show for each boundary crossed, which is itself uncertain by up to twofold, the median resistance of clean coincidence boundaries was about 90% in Al, 20% in Cu and 20% in Ni. Against less certain measurements it was about 50% in Au and 80% in Mo. Aluminium's coherent twin resisted 9 times as much as in its one measurement, in each of two programs. Earlier studies by this method missed too, as real boundaries in bulk metals resisted more than the calculated ones.", "results": {"r²SCAN": {"specific_resistance_fOhm_m2": 0.25, "conductance_per_fOhm_m2": 0.7244, "perfect_crystal's_ballistic_conductance_per_fOhm_m2": 0.884, "percent_of_channels_reflected": 18.1, "program's_estimate_of_the_k_sum's_error_in_the_conductance_percent": 0.2}, "PBEsol": {"specific_resistance_fOhm_m2": 0.263, "conductance_per_fOhm_m2": 0.7167, "perfect_crystal's_ballistic_conductance_per_fOhm_m2": 0.883, "percent_of_channels_reflected": 18.9, "program's_estimate_of_the_k_sum's_error_in_the_conductance_percent": 0.3}, "LAK": {"specific_resistance_fOhm_m2": 0.237, "conductance_per_fOhm_m2": 0.731, "perfect_crystal's_ballistic_conductance_per_fOhm_m2": 0.884, "percent_of_channels_reflected": 17.3, "program's_estimate_of_the_k_sum's_error_in_the_conductance_percent": 0.2}, "PBEsol+SOC": {"specific_resistance_fOhm_m2": 0.292, "conductance_per_fOhm_m2": 0.702, "perfect_crystal's_ballistic_conductance_per_fOhm_m2": 0.883, "percent_of_channels_reflected": 20.5, "program's_estimate_of_the_k_sum's_error_in_the_conductance_percent": 0.4}}, "range_across_methods_as_percent_of_their_mean": 21.0, "resistivity_that_one_such_boundary_across_a_line_every_10_nm_would_add_uOhm_cm": {"r²SCAN": 2.5, "PBEsol": 2.63, "LAK": 2.37, "PBEsol+SOC": 2.92}, "copper_calculated_likewise": {"boundary": "Σ21 (4-21)[11-2] symmetric tilt boundary", "specific_resistance_fOhm_m2": {"r²SCAN": 0.105, "PBEsol": 0.104, "LAK": 0.108}, "this_boundary's_over_that": {"r²SCAN": 2.4, "PBEsol": 2.5, "LAK": 2.2}}, "the_boundary": {"about": "In r²SCAN, for the clean boundary in the periodic bicrystal. A bond joins atoms within 3.52 Å. An atom is disturbed if its neighbours lie, as a root mean square, over a tenth of the shortest bond from their places in either grain.", "lattice_constants_A": [4.124, 4.124, 4.124], "energy_J_m2": 0.375, "excess_volume_A3_per_A2": 0.32, "repeat's_area_A2": 39.0, "the_boundary's_plane_is": "a glide plane", "disturbed_atoms_per_nm2": 30.8, "net_bonds_missing_per_nm2": 20.5, "shortest_distances_A": {"bicrystal": {"Au–Au": 2.74}, "bulk": {"Au–Au": 2.92}}}, "its_electrons": {"method": "r²SCAN", "percent_reflected_at_0.15_eV_below_the_Fermi_level_at_it_and_0.15_eV_above": [17, 18, 19], "least_and_most_Bader_charge_e": {"between_the_crystals": {"Au": [-0.03, 0.01]}, "in_the_lower_crystal": {"Au": 0.0}}}, "structure": {"repeat_in_the_plane_A": [[5.0514, 0.0, 0.0], [0.0, 7.7162, 0.0]], "lower_crystal": {"fills_the_heights_below_A": 2.861, "vectors_A": [[-5.0514, 0.0, 0.0], [0.0, -7.7162, 0.0], [0.8419, -2.7558, 0.45]], "atoms_A": [["Au", 3.789, 1.929, 6.236]]}, "atoms_between_A": [["Au", 2.948, 5.786, 3.088], ["Au", 3.789, 3.032, 3.531], ["Au", 4.631, 0.278, 3.985], ["Au", 0.421, 5.24, 4.431], ["Au", 1.265, 2.481, 4.883], ["Au", 2.108, 7.441, 5.337], ["Au", 2.952, 4.687, 5.783], ["Au", 3.799, 1.933, 6.229], ["Au", 4.635, 6.896, 6.686], ["Au", 0.428, 4.144, 7.127], ["Au", 1.294, 1.387, 7.582], ["Au", 2.101, 6.331, 8.043], ["Au", 2.953, 3.611, 8.479], ["Au", 3.844, 0.83, 8.93], ["Au", 4.589, 5.817, 9.387], ["Au", 0.414, 3.009, 9.827], ["Au", 1.377, 0.255, 10.28], ["Au", 1.935, 5.264, 10.826], ["Au", 2.937, 2.468, 11.105], ["Au", 4.06, 7.552, 11.69], ["Au", 4.358, 4.649, 11.948], ["Au", 1.833, 0.791, 12.998], ["Au", 1.534, 3.694, 13.256], ["Au", 0.412, 6.326, 13.841], ["Au", 4.461, 1.406, 14.12], ["Au", 3.903, 4.113, 14.665], ["Au", 2.94, 6.867, 15.118], ["Au", 2.063, 1.959, 15.559], ["Au", 1.318, 4.688, 16.015], ["Au", 0.427, 7.469, 16.466], ["Au", 4.627, 2.472, 16.902], ["Au", 3.82, 5.245, 17.364], ["Au", 2.953, 0.286, 17.819], ["Au", 2.109, 3.038, 18.259], ["Au", 1.273, 5.791, 18.716], ["Au", 0.426, 0.829, 19.162], ["Au", 4.634, 3.583, 19.609], ["Au", 3.791, 6.339, 20.062], ["Au", 2.947, 1.382, 20.515], ["Au", 2.106, 4.136, 20.961], ["Au", 1.263, 6.89, 21.415], ["Au", 0.422, 1.928, 21.857]], "upper_crystal": {"fills_the_heights_above_A": 22.084, "vectors_A": [[5.0514, 0.0, 0.0], [0.0, 7.7162, 0.0], [-0.8419, 2.7558, 0.45]], "atoms_A": [["Au", 1.263, 5.787, 18.709]]}}, "run_times": ["r²SCAN relaxation between two leads, in our DFT code (74 atoms): 156 s on 32 vCPUs (Intel Xeon).", "r²SCAN transmission in our DFT code (108 atoms): 157 s on one H100.", "PBEsol transmission in our DFT code (108 atoms): 116 s on one H100.", "LAK transmission in our DFT code (108 atoms): 177 s on one H100.", "PBEsol+SOC transmission in our DFT code (108 atoms): 537 s on one H100."]}